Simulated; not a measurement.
{"formula": "Ra2AmSbO6", "space_group": "R-3m", "property": "effective masses", "method": {"name": "r²SCAN without spin–orbit coupling or phonons, as the bare bands' conductivity masses, averaged over each edge's carriers at 300 K", "program": "The DFT code and BoltzTraP2 26.3.1", "known_error": "We have no test on magnets or on f bands, whose masses depend strongly on the functional."}, "notes": ["A carrier's mass is the harmonic mean over directions.", "The distance to the next band is the least at one k-point, among the states within 0.1 eV of the edge.", "A density-of-states mass is that of one band with both spins which would hold as many carriers.", "The moments are held in their order, which a real crystal may have lost at 300 K. Another order, even of nearly the same energy, can halve or double a heavy mass.", "In reality an actinide's 5f bands are much changed by spin–orbit coupling and by correlation, which are left out, so the figures for any edge that is made of them are only a rough guide.", "Coordinates of k are in the reciprocal axes of the conventional cell.", "The remaining notes are on the crystal's structure and ground state.", "Nearly all the compounds of Am and Ra from which the hull is built are copies of like elements' compounds, so a missing competing phase is likelier than usual.", "A partly filled 5f shell has several states in r²SCAN, and a calculation can end in one that is up to 0.1 eV per atom above the lowest, with another gap and another ranking of the magnetic orders. In our tests against measurement, r²SCAN bound trivalent americium too weakly, by about 0.8 eV for each Am atom, and tetravalent by 0.4. So it can make americium divalent where it really isn't.", "The ground state's moments on americium are the spins alone, without the orbital moments that spin–orbit coupling brings. In trivalent americium, the usual kind, the orbital moment cancels the spin, so americium may really have no moment.", "r²SCAN puts the filled 5f levels of americium too high and the empty ones too low, so the real gap may be much wider than r²SCAN's, as it was by 1.5 to 2 eV in our tests of three dioxides.", "The ground state's two gaps alone don't show whether spin–orbit coupling has inverted the bands.", "With spin–orbit coupling a gap in r²SCAN is usually too narrow, unless the bands are inverted, so it needn't be nearer the real one than the gap without.", "r²SCAN can choose the wrong magnetic order, or give one to a crystal that really has none."], "caution": "Some of these results are doubtful; see the notes after them.", "structure": {"cell": {"a": 6.132, "c": 14.922}, "sites": [["Ra", "6c", 0, 0, 0.2503], ["Am", "3a", 0, 0, 0], ["Sb", "3b", 0, 0, 0.5], ["O", "18h", 0.1543, 0.8457, 0.5775]], "relaxed_in": "r²SCAN", "starting_structure": "a guess, made by putting other elements into another crystal's structure, with its cell estimated from like compounds, by learned potentials and a fit to DFT's volumes"}, "values": {"electron_mass_mₑ": 2.7, "electron_masses_by_direction_mₑ": {"in the ab plane": 3.1, "along c": 2.3}, "electron_density_of_states_mass_mₑ": 1.9, "effective_density_of_conduction_states_at_300_K_per_cm3": 6.3e+19, "conduction_bottom_at": "zone-boundary point k = (0, 0, 1.5)", "distance_to_the_next_conduction_band_of_its_spin_eV": 2.76, "distance_to_the_conduction_bottom_of_the_other_spin_eV": 1.72, "hole_mass_mₑ": 2.8, "hole_masses_by_direction_mₑ": {"in the ab plane": 2.6, "along c": 3.2}, "hole_density_of_states_mass_mₑ": 4.3, "effective_density_of_valence_states_at_300_K_per_cm3": 2.2e+20, "valence_top_at": "zone-boundary point k = (0.5, 0, 0.5)", "distance_to_the_next_valence_band_of_its_spin_eV": 0.0, "distance_to_the_valence_top_of_the_other_spin_eV": 2.35}, "ground_state": {"method": "r²SCAN", "program": "dft", "energy_above_hull_meV_per_atom": 0, "magnetic_order": "ferromagnetic", "kind_of_order_is_decided_in_this_method": false}, "notes_on_the_results": {"notes": ["Spin–orbit coupling, which is left out, takes much of r²SCAN's gap, so the real masses may be far from these, and even several times lighter.", "The gap of these bands, 0.21 eV, is well under HSE06's, 2.66, so their edges may be other states than the real ones, or have other shapes.", "The remaining notes are on the crystal's structure and ground state.", "The crystal's structure is within 0.1 Å of space group Fm-3m.", "The crystal's relaxation began in space group R-3 with 10 atoms in the primitive cell, and ended within 0.03 Å of the higher symmetry of space group R-3m.", "The magnetic order is undecided, since the lowest states are too close to rank with confidence.", "The gap depends on the order: in r²SCAN and on the same k-points, another state, with opposed spins and no net moment, has a gap that is 0.23 eV wider."]}, "run_times": {"this_property": ["r²SCAN single point with band energies, 5 runs (10 atoms, 8×8×8 k-mesh, spin-polarised): from 55 s to 2.0 min (both of those: bands at 320 k-points) on 16 vCPUs (Intel Xeon), summing to 5.8 min.", "BoltzTraP2, band interpolation and Boltzmann transport (10 atoms, 3 bands, 538 irreducible k-points): 5 s on 4 vCPUs (AMD EPYC).", "Together these used 94 vCPU-minutes."]}}